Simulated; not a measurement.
{"formula": "C21H19N3O4", "space_group": "P1", "property": "band gap under pressure", "method": {"name": "r²SCAN+rVV10, from cells of slightly less and more volume with the shape and atoms relaxed, at 0 K", "program": "dft", "known_error": "In our tests of r²SCAN on nine mostly stiff crystals without moments, the gap's dE/d ln V was on average 1.0 eV from the measured one and its dE/dP 7 meV per GPa, though a soft crystal's error per GPa can be many times that."}, "notes": ["Its molecules, chains or layers are only weakly bound to one another, so the modulus, and any slope per GPa, is rough.", "The remaining notes are on the crystal's structure and ground state.", "In a crystal of molecules, the gap in r²SCAN+rVV10 was typically 35 to 45% narrower than by G₀W₀ in our tests."], "structure": {"cell": {"a": 5.069, "b": 8.115, "c": 11.326, "alpha": 71.83, "beta": 87.27, "gamma": 76.86}, "sites": [["C", "1a", 0, 0, 0], ["C", "1a", -0.0132, 0.1795, 0.2951], ["C", "1a", 0.0387, 0.8182, 0.0614], ["C", "1a", 0.0246, -0.0023, 0.3522], ["C", "1a", 0.1749, 0.2475, 0.2112], ["C", "1a", 0.2486, 0.8843, 0.3237], ["C", "1a", 0.3257, 0.5003, 0.8358], ["C", "1a", 0.3404, 0.975, 0.7223], ["C", "1a", 0.4087, 0.1324, 0.1894], ["C", "1a", 0.4449, 0.9499, 0.2452], ["C", "1a", 0.4616, 0.5937, 0.4471], ["C", "1a", 0.5028, 0.4115, 0.4662], ["C", "1a", 0.6217, 0.6549, 0.5128], ["C", "1a", 0.6423, 0.9876, 0.8723], ["C", "1a", 0.6735, 0.8072, 0.9355], ["C", "1a", 0.7098, 0.2989, 0.5481], ["C", "1a", 0.8047, 0.0846, 0.9061], ["C", "1a", 0.8222, 0.5301, 0.5924], ["C", "1a", 0.8719, 0.7229, 0.0296], ["C", "1a", 0.885, 0.5317, 0.0962], ["C", "1a", 0.99, 0.5939, 0.6676], ["H", "1a", 0.1261, 0.0759, 0.0251], ["H", "1a", 0.1916, 0.7534, 0.1348], ["H", "1a", 0.1877, 0.3377, 0.7467], ["H", "1a", 0.2108, 0.613, 0.863], ["H", "1a", 0.1967, 0.9109, 0.784], ["H", "1a", 0.2314, 0.0698, 0.6396], ["H", "1a", 0.2986, 0.4814, 0.1218], ["H", "1a", 0.3766, 0.3841, 0.9179], ["H", "1a", 0.3755, 0.3609, 0.4181], ["H", "1a", 0.5138, 0.5335, 0.7943], ["H", "1a", 0.4997, 0.8763, 0.698], ["H", "1a", 0.5599, 0.1854, 0.1277], ["H", "1a", 0.5474, 0.7294, 0.9135], ["H", "1a", 0.6221, 0.8599, 0.2251], ["H", "1a", 0.5902, 0.794, 0.5052], ["H", "1a", 0.7498, 0.156, 0.5649], ["H", "1a", 0.7813, 0.2243, 0.855], ["H", "1a", 0.8098, 0.2692, 0.3141], ["H", "1a", 0.8822, 0.9424, 0.4183], ["O", "1a", 0.2588, 0.7024, 0.3671], ["O", "1a", 0.4596, 0.0785, 0.7779], ["O", "1a", 0.6823, 0.469, 0.1027], ["O", "1a", 0.9604, 0.7537, 0.6551], ["N", "1a", 0.13, 0.4316, 0.1477], ["N", "1a", 0.1617, 0.4635, 0.7506], ["N", "1a", 0.87, 0.3551, 0.61]], "relaxed_in": "r²SCAN+rVV10", "starting_structure": "a measured one from the Crystallography Open Database"}, "values": {"gap_slope_with_pressure_meV_per_GPa": -93.3, "gap_slope_with_log_volume_eV": 1.15, "least_direct_gap_slope_with_log_volume_eV": 1.17, "hydrostatic_bulk_modulus_GPa": 12.3}, "ground_state": {"method": "r²SCAN+rVV10", "program": "dft", "energy_above_hull_meV_per_atom": 208, "band_gap_eV": 3.21, "magnetic_order": "none"}, "notes_on_the_results": {"notes": ["With 2% less and more volume (steps of 0.02 in ln V), and the shape and atoms relaxed, the pressure changes by +0.27 and −0.22 GPa, which is a bulk modulus of 12.3 GPa. Each 1% of volume changes a by 0.20%, b by 0.41% and c by 0.52%, and the angles too.", "The r²SCAN+rVV10 gap changes by −23 meV when squeezed and by +23 meV when stretched, so dE/d ln V is 1.15 eV and dE/dP is −93.3 meV per GPa.", "The least direct gap changes by −24 meV when squeezed and by +23 meV when stretched, so its dE/d ln V is 1.17 eV and its dE/dP is −94.6 meV per GPa."]}, "run_times": {"this_property": ["r²SCAN+rVV10 relaxation in a fixed cell, 11 runs (47 atoms, 120 k-points): from 48 s (1 step) to 3.9 min (9 steps) on 16 vCPUs (Intel Xeon), summing to 26 min.", "r²SCAN+rVV10 single point with band energies, 3 runs (47 atoms, 24 k-points, bands at 65 k-points): 21 to 24 s each on 16 vCPUs (Intel Xeon), summing to 68 s.", "Together these used 7.2 vCPU-hours."]}}